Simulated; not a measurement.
{"formula": "In2TiO5", "space_group": "Pnma", "property": "point defect", "of": {"defect": "interstitial H"}, "method": {"name": "HSE06 supercell at one k-point, with the atoms held where r²SCAN left them after a search in PBEsol, and corrected for its size", "program": "VASP 6.6.1, with our DFT code for the band gap and the permittivities, and pydefect 0.10.1 for the correction", "known_error": "Hydrogen's levels were 0.09 eV from measured ones on average in eight semiconductors, though in wide gaps it came out deep where a shallow state is also seen."}, "notes": ["Charges from +1 to −1 were calculated, in a supercell of 128 atoms whose images lie 10.1 Å apart. There, at one mean-value k-point, away from Γ, VASP relaxed eleven defect structures with PBEsol, and then, with r²SCAN, the best at each charge that the defect held. A relaxation stops, often at its first step in the second functional, once it is predicted to gain under 4 meV more in the first or 8 meV in the second, and that gain is counted. One that runs out of steps may have up to 50 meV left. The size correction (after Kumagai and Oba) uses a static permittivity of 18 to 28 by axis.", "Only its likeliest places were calculated, so a lower one may have been missed. Only the nearest neighbours are listed, so longer bonds may be left out.", "A shallow level's depth isn't the hybrid's own, since the model takes its mass and permittivity from the study in r²SCAN. In such a compound of Ti, HSE06's gap may be too wide as well as too narrow, and the levels' depths err with it.", "The remaining notes are on the crystal's structure and ground state.", "The gap in r²SCAN is typically 20 to 30% too narrow, by our tests."], "caution": "Some of these results are doubtful; see the notes after them.", "structure": {"cell": {"a": 7.277, "b": 3.5, "c": 14.955}, "sites": [["In", "4c", 0.0999, 0.25, 0.0835], ["In", "4c", 0.1725, 0.25, 0.7395], ["Ti", "4c", 0.1088, 0.25, 0.4222], ["O", "4c", 0.2411, 0.25, 0.3195], ["O", "4c", 0.3464, 0.25, 0.4957], ["O", "4c", 0.3714, 0.25, 0.1487], ["O", "4c", 0.4264, 0.25, 0.9545], ["O", "4c", 0.4391, 0.25, 0.6756]], "relaxed_in": "r²SCAN", "starting_structure": "a calculated one from the Materials Project"}, "values": {"host_band_gap_eV": 3.69, "stable_charges": [1, 0], "transition_levels": [{"charges": "+1/0", "above_valence_band_eV": 3.69, "below_conduction_band_eV": 0.0, "kind": "shallow donor"}]}, "ground_state": {"method": "r²SCAN", "program": "our DFT code", "energy_above_hull_meV_per_atom": 0, "magnetic_order": "none"}, "notes_on_the_results": {"notes": ["VASP then ran HSE06 on three of the defect's structures and on the perfect cell, with the atoms held. Those are the states that were stable in r²SCAN or might become so, and the hybrid hasn't tested any other charge. The valence-band top is the perfect cell's highest level, moved by r²SCAN's step from its k-point to the true top, and the gap of 3.7 eV is HSE06's by our DFT code.", "As the Fermi level rises through the gap, the defect's charge goes from +1 to 0. (+1/0) is shallow: no deeper state of its electron was found, and a hydrogen-like model with a calculated band mass of 0.32 free-electron masses binds it by under 0.01 eV. No negative state was found to be stable in the gap (though the crossing (+1/−1) lies only 0.30 eV inside the conduction band).", "Counting from the valence-band top, the study from r²SCAN's energies, in the same gap, has (+1/0) shallow, under 0.01 eV from the conduction-band bottom by a hydrogen-like model.", "At a charge of +1, it has 1 O at 0.99 Å.", "In HSE06 some of the charge is in a band at a charge of 0, so that state is left out.", "These further numbers aren't settled. A state at a charge of 0 isn't counted, since some of the charge is in a band. If it is counted, then by HSE06's own states, at +1, 0 and −1, (+1/0) lies 0.40 eV inside the conduction band. The energy of so spread an electron depends on the cell. At its one k-point, the perfect crystal's lowest empty level lies 0.53 eV above the conduction-band bottom, and the electron gains up to 0.09 eV by exchange with itself."]}, "run_times": {"this_property": ["Our DFT code, r²SCAN single point (32 atoms, 30 k-points): 18 s on 4 vCPUs (AMD EPYC).", "Our DFT code, HSE06 single point with band energies (32 atoms, 30 k-points, bands at 3 k-points): 3.9 min on 16 vCPUs (AMD EPYC).", "Our DFT code, r²SCAN single point with band energies (32 atoms, 64 k-points, bands at 4 k-points): 13 s on 16 vCPUs (AMD EPYC).", "Our DFT code, r²SCAN DFPT Γ-point phonons, permittivity and Born charges with their ground state (32 atoms, 42 k-points, further k-points of its own for the field's response): 1.8 min on 16 vCPUs (AMD EPYC).", "pydefect, finite-size charge corrections, 15 runs: 2 to 3 s each on 4 vCPUs, summing to 33 s.", "Its runs, timed or not, include those on the perfect crystal, and the semilocal search for the defect's structures."]}}